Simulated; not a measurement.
{"material": "V(110) on Mo₂C(101) (ζ-Fe₂N structure)", "family": "metal films on ceramics with which they would react", "design": {"metal": "V(110)", "substrate": "Mo2C(101)"}, "interface": "V(110) on Mo₂C(101) (ζ-Fe₂N structure)", "metal_structure": "bcc", "model": "A clean film on a clean face, at 0 K. It is strained to a common cell with at least six of its atoms to a layer, and never to a smaller one or a multiple of that, even where the two lattices match, so it usually meets the face at many different sites. The work of adhesion is the work to part them, or twice the metal's surface energy if that is less. The contact angle follows from it by the Young–Dupré equation.", "method": "r²SCAN+rVV10 with PAW, in the DFT code. The learned potential PET-MAD searched for the face's reconstruction and the film's placing, and DFT relaxed the lowest that it found, with the ceramic's lower half held and the film's outer layers rigid. There is no dipole correction. The search had left different reconstructions on the slab's top and its underside, and the film was laid on each. The first is the top's, and the second is the underside's, copied to the top. The work is counted from the more stable interface, which is the second, to the lower of the two bare slabs and of the two free films. The structures, the distances and the work before the sides relax are that interface's. The ceramic's surface energy is that of a slab with the lower of those two reconstructions on both sides, by r²SCAN+rVV10, with its own PAW datasets and a smooth cutoff centred on 450 eV. The metal's surface energy is for the film's own strain, by r²SCAN+rVV10, with its own PAW datasets and a smooth cutoff centred on 390 eV. The crystal was strained in the plane as the film is, and its planes' spacing was relaxed. A slab of eight such planes, with one cell in the plane and so no room to reconstruct, was relaxed, and counted from that crystal. With no strain that method gives 2.92 J/m², against 2.92 at 450 eV in the DFT code. Each material's crystal and the ceramic's surface energy were calculated once beforehand, and aren't among this design's timed runs. The crystals are from the DFT code.", "check_against_measurements": {"summary": "This method failed its check. On 45 pairs that would react, changes in the work of adhesion were 1.3 J/m² from those of liquid drops, mostly read at second hand, where 0.45 was allowed and predicting none gives 0.94. Under half of the large changes had the right sign. The drops' works were divided by 0.78, for temperature. A real drop lies on the products of its reaction, while this film lies on the unreacted crystal. The angle was not scored, and the height and any barrier are unchecked.", "properties": {}}, "warnings": ["The pair was screened for reactions by a potential with no spin, which can miss this metal's."], "caution": "Some of these results are doubtful; see the notes after them.", "work_of_adhesion_J_per_m2": 5.07, "work_to_part_J_per_m2": 5.07, "work_to_part_before_sides_relax_J_per_m2": 6.59, "work_to_part_by_PET_MAD_J_per_m2": 4.67, "given_back_as_sides_relax_J_per_m2": {"film": 0.81, "ceramic": 0.72}, "contact_angle_degrees": 47, "metal_surface_energy_J_per_m2": 3.02, "ceramic_surface_energy_mean_of_both_faces_J_per_m2": 3.02, "first_layer_above_highest_ceramic_atom_angstrom": 1.55, "first_layer_to_nearest_ceramic_atom": {"V–Mo": {"least_angstrom": 2.41, "mean_angstrom": 2.65, "film_atoms": 15, "film_atoms_near_the_least": 10, "near_means_within_angstrom": 0.35}, "V–C": {"least_angstrom": 1.99, "mean_angstrom": 2.47, "film_atoms": 15, "film_atoms_near_the_least": 11, "near_means_within_angstrom": 0.35}}, "in_the_top_angstrom_of_a_cell_of_the_bare_face": "4 Mo and 3 C, for the reconstruction under the film", "area_angstrom2": 84.8, "film_principal_strains": [-0.0432, -0.0564], "angle_as_laid_between_film_shortest_in_plane_bond_and_face_shortest_repeat_degrees": 34.9, "k_mesh": [3, 3, 1], "crystals": ["Mo₂C is indexed in Pbcn, with a = 4.718 Å, b = 6.040 Å, c = 5.197 Å, as DFT relaxed it. It started from the Materials Project's entry mp-1552, which PET-MAD relaxed first."], "structure_relaxed_by_PET_MAD": {"cell_angstrom": [[-7.02, 6.04, 0.0], [-7.02, -6.04, 0.0], [0.0, 0.0, 28.594]], "elements": ["Mo", "Mo", "Mo", "Mo", "C", "C", "C", "C", "Mo", "Mo", "Mo", "Mo", "Mo", "Mo", "Mo", "Mo", "C", "C", "C", "C", "Mo", "Mo", "Mo", "Mo", "Mo", "Mo", "Mo", "Mo", "C", "C", "C", "C", "Mo", "Mo", "Mo", "Mo", "Mo", "Mo", "Mo", "Mo", "C", "C", "C", "C", "Mo", "Mo", "Mo", "Mo", "Mo", "Mo", "Mo", "Mo", "C", "C", "C", "C", "Mo", "Mo", "Mo", "Mo", "Mo", "Mo", "Mo", "Mo", "C", "C", "C", "C", "Mo", "Mo", "Mo", "Mo", "V", "V", "V", "V", "V", "V", "V", "V", "V", "V", "V", "V", "V", "V", "V", "V", "V", "V", "V", "V", "V", "V", "V", "V", "V", "V", "V", "V", "V", "V", "V", "V", "V", "V", "V", "V", "V", "V", "V", "V", "V", "V", "V", "V", "V", "V", "V", "V", "V", "V", "V", "V", "V", "V", "V", "V", "V", "V", "V", "V"], "positions_angstrom": [[-6.094, 3.778, 5.5], [-6.094, -2.262, 5.5], [-6.236, 0.759, 5.655], [-6.236, -5.281, 5.655], [-1.283, 0.702, 5.688], [-8.303, 0.702, 5.688], [-4.729, 2.273, 5.515], [-4.729, -3.767, 5.515], [-3.352, 0.756, 6.053], [-10.371, 0.756, 6.053], [-10.419, -2.264, 6.266], [-3.399, -2.264, 6.266], [-8.244, -3.729, 7.119], [-8.244, 2.31, 7.119], [-8.212, -0.7, 7.238], [-1.192, -0.7, 7.238], [-11.745, -0.741, 5.513], [-4.725, -0.741, 5.513], [-6.771, 3.784, 7.381], [-6.771, -2.256, 7.381], [-12.323, -0.73, 7.677], [-5.303, -0.73, 7.677], [-5.309, 2.242, 7.677], [-5.309, -3.798, 7.677], [-10.127, -2.226, 8.815], [-3.107, -2.226, 8.815], [-3.076, 0.716, 8.804], [-10.096, 0.716, 8.804], [-5.149, 0.739, 9.147], [-12.168, 0.739, 9.147], [-8.659, -3.759, 9.147], [-8.659, 2.281, 9.147], [-7.227, -5.304, 9.407], [-7.227, 0.736, 9.407], [-7.194, -2.284, 9.443], [-7.194, 3.756, 9.443], [-4.972, 2.301, 10.582], [-4.979, -3.746, 10.572], [-12.006, -0.726, 10.622], [-4.982, -0.716, 10.645], [-7.09, -0.727, 10.873], [-7.087, 5.261, 10.868], [-10.567, -2.248, 10.917], [-3.554, -2.26, 10.929], [-9.179, -0.695, 11.167], [-2.149, -0.73, 11.162], [-9.139, -3.792, 11.179], [-9.141, 2.252, 11.177], [-6.945, 3.763, 12.376], [-6.944, -2.288, 12.25], [-6.952, 0.776, 12.383], [-6.91, -5.265, 12.258], [-7.441, -5.297, 14.304], [-7.512, 0.734, 14.819], [-5.424, 2.258, 12.575], [-5.459, -3.776, 12.602], [-4.001, 0.724, 12.946], [-11.002, 0.799, 13.012], [-11.011, -2.252, 12.97], [-3.963, -2.339, 12.997], [-8.922, -3.768, 14.195], [-8.776, 2.265, 13.954], [-8.805, -0.772, 13.881], [-1.789, -0.718, 13.878], [-10.801, -0.559, 14.596], [-3.783, -0.932, 14.58], [-7.439, -2.246, 14.306], [-7.515, 3.797, 14.815], [-12.934, -0.775, 14.347], [-5.908, -0.728, 14.341], [-5.897, 2.263, 14.612], [-6.063, -3.774, 14.599], [-7.832, 2.267, 16.443], [-10.655, 2.266, 16.168], [-11.896, 0.202, 16.47], [-13.482, -1.775, 16.638], [-11.896, 4.331, 16.471], [-13.274, 2.268, 17.031], [-14.749, 0.392, 16.302], [-9.239, 4.278, 16.199], [-13.477, 6.31, 16.637], [-14.744, 4.144, 16.302], [-16.177, 2.268, 16.676], [-17.662, 0.44, 16.062], [-9.235, 0.258, 16.206], [-17.656, 4.094, 16.059], [-19.054, 2.269, 16.89], [-6.483, 2.27, 18.827], [-9.228, 2.272, 18.589], [-10.584, 0.24, 18.633], [-11.982, -1.731, 18.768], [-10.582, 4.308, 18.633], [-11.892, 2.274, 18.836], [-13.413, 0.208, 18.785], [-14.872, -1.739, 18.71], [-11.982, 6.274, 18.769], [-13.412, 4.332, 18.786], [-14.827, 2.272, 18.847], [-16.237, 0.231, 18.634], [-14.872, 6.281, 18.712], [-16.236, 4.311, 18.634], [-17.617, 2.272, 18.806], [-7.807, 2.275, 20.99], [-10.615, 2.275, 20.99], [-12.018, 0.261, 20.99], [-13.422, -1.752, 20.99], [-12.018, 4.288, 20.99], [-13.422, 2.275, 20.99], [-14.826, 0.261, 20.99], [-9.211, 4.288, 20.99], [-13.422, 6.301, 20.99], [-14.826, 4.288, 20.99], [-16.23, 2.275, 20.99], [-17.634, 0.261, 20.99], [-9.211, 0.261, 20.99], [-17.634, 4.288, 20.99], [-19.038, 2.275, 20.99], [-6.403, 2.275, 23.094], [-9.211, 2.275, 23.094], [-10.615, 0.261, 23.094], [-12.018, -1.752, 23.094], [-10.615, 4.288, 23.094], [-12.018, 2.275, 23.094], [-13.422, 0.261, 23.094], [-14.826, -1.752, 23.094], [-12.018, 6.301, 23.094], [-13.422, 4.288, 23.094], [-14.826, 2.275, 23.094], [-16.23, 0.261, 23.094], [-14.826, 6.301, 23.094], [-16.23, 4.288, 23.094], [-17.634, 2.275, 23.094]]}, "structure_relaxed_by_DFT": {"cell_angstrom": [[-7.02, 6.04, 0.0], [-7.02, -6.04, 0.0], [0.0, 0.0, 28.594]], "elements": ["Mo", "Mo", "Mo", "Mo", "C", "C", "C", "C", "Mo", "Mo", "Mo", "Mo", "Mo", "Mo", "Mo", "Mo", "C", "C", "C", "C", "Mo", "Mo", "Mo", "Mo", "Mo", "Mo", "Mo", "Mo", "C", "C", "C", "C", "Mo", "Mo", "Mo", "Mo", "Mo", "Mo", "Mo", "Mo", "C", "C", "C", "C", "Mo", "Mo", "Mo", "Mo", "Mo", "Mo", "Mo", "Mo", "C", "C", "C", "C", "Mo", "Mo", "Mo", "Mo", "Mo", "Mo", "Mo", "Mo", "C", "C", "C", "C", "Mo", "Mo", "Mo", "Mo", "V", "V", "V", "V", "V", "V", "V", "V", "V", "V", "V", "V", "V", "V", "V", "V", "V", "V", "V", "V", "V", "V", "V", "V", "V", "V", "V", "V", "V", "V", "V", "V", "V", "V", "V", "V", "V", "V", "V", "V", "V", "V", "V", "V", "V", "V", "V", "V", "V", "V", "V", "V", "V", "V", "V", "V", "V", "V", "V", "V"], "positions_angstrom": [[-6.094, 3.778, 5.5], [-6.094, -2.262, 5.5], [-6.236, 0.759, 5.655], [-6.236, -5.281, 5.655], [-1.283, 0.702, 5.688], [-8.303, 0.702, 5.688], [-4.729, 2.273, 5.515], [-4.729, -3.767, 5.515], [-3.352, 0.756, 6.053], [-10.371, 0.756, 6.053], [-10.419, -2.264, 6.266], [-3.399, -2.264, 6.266], [-8.244, -3.729, 7.119], [-8.244, 2.31, 7.119], [-8.212, -0.7, 7.238], [-1.192, -0.7, 7.238], [-11.745, -0.741, 5.513], [-4.725, -0.741, 5.513], [-6.771, 3.784, 7.381], [-6.771, -2.256, 7.381], [-12.323, -0.73, 7.677], [-5.303, -0.73, 7.677], [-5.309, 2.242, 7.677], [-5.309, -3.798, 7.677], [-10.127, -2.226, 8.815], [-3.107, -2.226, 8.815], [-3.076, 0.716, 8.804], [-10.096, 0.716, 8.804], [-5.149, 0.739, 9.147], [-12.168, 0.739, 9.147], [-8.659, -3.759, 9.147], [-8.659, 2.281, 9.147], [-7.227, -5.304, 9.407], [-7.227, 0.736, 9.407], [-7.194, -2.284, 9.443], [-7.194, 3.756, 9.443], [-4.993, 2.318, 10.577], [-4.994, -3.719, 10.554], [-11.998, -0.726, 10.62], [-4.98, -0.718, 10.638], [-7.098, -0.725, 10.87], [-7.082, 5.257, 10.872], [-10.553, -2.266, 10.908], [-3.544, -2.272, 10.928], [-9.189, -0.685, 11.162], [-2.143, -0.722, 11.146], [-9.117, -3.809, 11.212], [-9.117, 2.237, 11.183], [-6.938, 3.747, 12.361], [-6.949, -2.296, 12.235], [-6.957, 0.774, 12.351], [-6.92, -5.26, 12.242], [-7.432, -5.292, 14.285], [-7.536, 0.768, 14.829], [-5.428, 2.254, 12.578], [-5.469, -3.778, 12.584], [-3.999, 0.711, 12.901], [-11.021, 0.773, 12.933], [-11.012, -2.247, 12.968], [-3.968, -2.354, 13.005], [-8.906, -3.771, 14.14], [-8.795, 2.263, 13.908], [-8.797, -0.76, 13.838], [-1.782, -0.717, 13.83], [-10.811, -0.531, 14.577], [-3.791, -0.947, 14.574], [-7.438, -2.251, 14.283], [-7.539, 3.764, 14.799], [-12.939, -0.783, 14.342], [-5.918, -0.718, 14.326], [-5.874, 2.259, 14.62], [-6.067, -3.77, 14.591], [-7.861, 2.27, 16.41], [-10.703, 2.26, 16.04], [-11.901, 0.157, 16.461], [-13.506, -1.761, 16.596], [-11.886, 4.378, 16.444], [-13.245, 2.268, 16.996], [-14.768, 0.399, 16.271], [-9.286, 4.312, 16.135], [-13.487, 6.296, 16.597], [-14.751, 4.153, 16.271], [-16.177, 2.28, 16.702], [-17.705, 0.631, 15.778], [-9.283, 0.225, 16.153], [-17.707, 3.94, 15.836], [-19.035, 2.27, 16.974], [-6.573, 2.268, 18.804], [-9.3, 2.267, 18.51], [-10.655, 0.285, 18.644], [-12.06, -1.704, 18.71], [-10.654, 4.248, 18.64], [-12.018, 2.268, 18.798], [-13.498, 0.191, 18.75], [-14.96, -1.757, 18.645], [-12.051, 6.245, 18.706], [-13.486, 4.348, 18.748], [-14.879, 2.268, 18.824], [-16.347, 0.176, 18.505], [-14.954, 6.295, 18.65], [-16.339, 4.367, 18.518], [-17.647, 2.276, 18.853], [-7.902, 2.269, 20.924], [-10.71, 2.269, 20.924], [-12.114, 0.256, 20.924], [-13.518, -1.758, 20.924], [-12.114, 4.282, 20.924], [-13.518, 2.269, 20.924], [-14.922, 0.256, 20.924], [-9.306, 4.282, 20.924], [-13.518, 6.296, 20.924], [-14.922, 4.282, 20.924], [-16.326, 2.269, 20.924], [-17.73, 0.256, 20.924], [-9.306, 0.256, 20.924], [-17.73, 4.282, 20.924], [-19.134, 2.269, 20.924], [-6.498, 2.269, 23.028], [-9.306, 2.269, 23.028], [-10.71, 0.256, 23.028], [-12.114, -1.758, 23.028], [-10.71, 4.282, 23.028], [-12.114, 2.269, 23.028], [-13.518, 0.256, 23.028], [-14.922, -1.758, 23.028], [-12.114, 6.296, 23.028], [-13.518, 4.282, 23.028], [-14.922, 2.269, 23.028], [-16.326, 0.256, 23.028], [-14.922, 6.296, 23.028], [-16.326, 4.282, 23.028], [-17.73, 2.269, 23.028]]}, "notes_on_the_results": {"warnings": ["The ceramic's top, from which the height is taken, is at its highest C, and 0.30 Å above the bare face's. Of the atoms in its outer 1 Å, 4 of 6 C have risen by 0.23 to 0.31 Å, 2 of 8 Mo have risen by 0.15 to 0.39 Å, 2 of 6 C have sunk by 0.21 to 0.23 Å and 2 of 8 Mo have sunk by 0.14 Å. The rest have kept their heights within 0.1 Å.", "The interface on the other reconstruction lies within 0.1 J/m² of this one, which is too near to tell which would form. It has a height of 1.32 Å.", "The face's reconstructions come from short searches, so the film or the bare face may prefer yet another.", "To fit the cell, the film's area is reduced by over 5%. The metal's surface energy is that strained film's. The comparison with measurements used unstrained ones, so it doesn't test this one.", "The work to part, the contact angle and any cap on the work of adhesion are the strained film's too. A thick film or a drop would shed the strain, and its values would need a less strained cell.", "By PET-MAD's energies of known phases, these two would react, by 0.26 eV an atom. This is their contact before any new phase has grown."]}, "run_times": ["search of a film's placings with PET-MAD (132 atoms): 96 s on 16 vCPUs (AMD EPYC).", "r²SCAN+rVV10 relaxation of a slab, 5 runs (60 to 132 atoms): 61 to 627 s each on 16 vCPUs (Intel Xeon).", "r²SCAN+rVV10 single point of a bare slab, 2 runs (72 atoms): 35 to 100 s each on 16 vCPUs (AMD EPYC, Intel Xeon).", "r²SCAN+rVV10 single point of a bare film in the DFT code, 2 runs (60 atoms): 101 to 108 s each on 16 vCPUs (Intel Xeon).", "r²SCAN+rVV10 single point of a joined cell, 2 runs (132 atoms): 151 to 179 s each on 16 vCPUs (Intel Xeon).", "search of a film's placings with PET-MAD (132 atoms): 142 s on 16 vCPUs (AMD EPYC).", "r²SCAN+rVV10 relaxation of a joined cell (132 atoms): 886 s on 16 vCPUs (Intel Xeon).", "r²SCAN+rVV10 relaxation of a bare slab, 2 runs (72 atoms): 179 to 619 s each on 16 vCPUs (Intel Xeon).", "r²SCAN+rVV10 relaxation of a bare film in the DFT code, 2 runs (60 atoms): 349 to 534 s each on 16 vCPUs (AMD EPYC, Intel Xeon).", "r²SCAN+rVV10 relaxation of a metal's crystal and slab, 2 runs (8 atoms): 21 to 47 s each on 16 vCPUs (AMD EPYC, Intel Xeon)."]}